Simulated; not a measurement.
{"formula": "AuNb4P2S20", "space_group": "C2/c", "property": "band gap", "method": {"name": "HSE06, without phonons or spin–orbit coupling", "program": "dft", "known_error": "We have no test on such magnets, and in our tests on 44 magnetic insulators of 3d metals HSE06 missed the measured gap by 0.7 eV on average."}, "notes": ["HSE06 with spin–orbit coupling isn't set up here for magnets.", "Spin–orbit coupling, which is left out, may change this gap.", "An atomic sphere holds only a third to three quarters of a 4d or 5d ion's spin.", "Coordinates of k are in the reciprocal axes of the conventional cell."], "caution": "Some of these results are doubtful; see the notes after them.", "structure": {"cell": {"a": 24.6, "b": 7.557, "c": 13.016, "beta": 93.06}, "sites": [["Au", "4a", 0, 0, 0], ["Nb", "8f", 0.1401, 0.434, 0.2212], ["Nb", "8f", 0.1409, 0.4415, 0.5055], ["P", "8f", 0.1019, 0.1022, 0.3625], ["S", "8f", 0.0457, 0.0927, 0.8591], ["S", "8f", 0.0683, 0.3553, 0.3572], ["S", "8f", 0.0684, 0.3732, 0.0763], ["S", "8f", 0.0692, 0.3748, 0.6354], ["S", "8f", 0.1456, 0.0949, 0.2347], ["S", "8f", 0.1504, 0.1062, 0.4943], ["S", "8f", 0.157, 0.3356, 0.8634], ["S", "8f", 0.211, 0.3621, 0.0989], ["S", "8f", 0.2121, 0.3798, 0.6419], ["S", "8f", 0.212, 0.4588, 0.3704]], "relaxed_in": "r²SCAN+rVV10", "starting_structure": "a calculated one from the Materials Project"}, "values": {"band_gap_eV": 0.32, "gap_type": "direct", "valence_top_at": "zone-boundary point k = (1, 0, −0.5)", "conduction_bottom_at": "zone-boundary point k = (1, 0, −0.5)", "least_direct_gap_eV": 0.32, "band_gap_with_spin_orbit_eV": null, "sizes_of_the_largest_moments_within_atomic_spheres_μB": {"Nb": 0.26}}, "ground_state": {"method": "r²SCAN+rVV10", "program": "dft", "energy_above_hull_meV_per_atom": 0, "band_gap_eV": 0.0, "band_gap_with_spin_orbit_eV": 0.0, "magnetic_order": "ferromagnetic", "kind_of_order_is_decided_in_this_method": false}, "notes_on_the_results": {"notes": ["Both edges belong to the minority spin.", "The conduction bands are as low at the zone-boundary point k = (0.5, 0.5, −0.5), to within 0.01 eV.", "HSE06 was started in more than one way, since it can stay in whichever state of an open shell it begins with.", "The run that is given began from a filling of the orbitals that a search in PBEsol+U had found, with a U on the d or f orbitals in its semilocal first stage alone.", "It ends 0.7 meV per atom below the state that HSE06 reaches from r²SCAN+rVV10's moments alone, on the same structure.", "Its orbitals have less symmetry than the structure, which wasn't relaxed in that state.", "A distortion would probably widen the gap, and an edge may lie at only some of the k-points that the structure makes equivalent.", "Another state of the electrons lies only 0.7 meV per atom above this one in HSE06, and has no gap, so the result hangs on a very small difference in energy.", "HSE06 can hold up moments and open a false gap in a compound of a 4d or 5d metal that is really a metal, as many ruthenates and molybdates are.", "The remaining notes are on the crystal's structure and ground state.", "The magnetic order is undecided, since a rougher run with opposed spins, which are slight within the atomic spheres, ended near or below parallel spins and wasn't followed up. DFT often gives a metal weak moments that the real one lacks, so this one's may not be real.", "The ground state's Fermi level lies about 0.2 eV below a gap of about 1.3 eV, with 2 holes between them for every 54 atoms."]}, "run_times": {"this_property": ["HSE06 single point with band energies, 2 runs (54 atoms, 6 k-points, spin-polarised): 2.4 min (bands at 9 k-points) and 6.2 min (bands at 10 k-points) on 32 vCPUs (AMD EPYC).", "PBEsol+U single point, 2 runs (54 atoms, 4 k-points, spin-polarised): 1.7 to 1.9 min each on 4 vCPUs (AMD EPYC).", "PBEsol+U single point (54 atoms, 4 k-points, spin-polarised): 3.5 min on 16 vCPUs (AMD EPYC).", "PBEsol+U search for the lowest filling of the orbitals (54 atoms, 4 k-points, spin-polarised, light settings): 12 min on 16 vCPUs (AMD EPYC).", "HSE06 single point with band energies (54 atoms, 6 k-points, bands at 5 k-points, spin-polarised): 49 min on 32 vCPUs (AMD EPYC).", "Together these used 35 vCPU-hours."]}}